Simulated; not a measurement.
{"formula": "Sr6RhIr", "space_group": "C2/m", "property": "orbital make-up of the electronic states", "method": {"name": "r²SCAN+rVV10, with Löwdin's projections of the states", "program": "our DFT code", "known_error": "In our tests on 61 crystals, our DFT code and VASP agreed within 0.05 eV on a centre and 1 point on a share nine times in ten, but another choice of orbitals often changes a share by 10 to 60% of itself, and typically moves a centre by 0.1 eV, or by 0.3 for an early metal's d and 0.7 for a metal's p."}, "notes": ["Our DFT code projects the states on free atoms' orbitals, made orthogonal by Löwdin's method, and our own script averages over energy, so counts and shares are approximate.", "A shell's centre is the mean energy of the middle 80% of its filled states, over all its element's atoms, and its marks are the means around their 10% and 90% points. Its count includes its share of the bonds, so a formally empty shell has one too.", "Energies are from the Fermi level, and states are counted down to −12 eV. A shell may have gaps between its marks, so its centre is a mean and needn't be a level. Weight in a distant band can pull a mark far out, and the centre too.", "Densities of states are of both spins, and are converged to about 5%, except beside narrow peaks and in dips. Those at the Fermi level are averaged over about 0.1 eV, so beside a steep edge they take in its tail.", "The rest of the states lies in shells that aren't named, such as most elements' outer s, or in no orbital, as between the atoms. Most metals' empty p shells aren't projected on, so their neighbours' counts and shares take in part of that weight.", "The empty d shell of Sr is projected on for the shares, and not for the counts.", "The d shell of Sr is wide enough to take in part of the neighbours' states, so its weight at the Fermi level can be too high.", "These states are calculated without spin–orbit coupling, which would split Ir 5d."], "caution": "The crystal's structure or ground state is in some doubt; see the notes after the results.", "structure": {"cell": {"a": 7.348, "b": 12.671, "c": 7.344, "beta": 107.07}, "sites": [["Sr", "4i", 0.2501, 0, 0.7479], ["Sr", "8j", 0.2476, 0.3453, 0.7501], ["Rh", "2a", 0, 0, 0], ["Ir", "2d", 0, 0.5, 0.5]], "relaxed_in": "r²SCAN+rVV10", "starting_structure": "a calculated one from the Alexandria database"}, "values": {"filled_shells": {"Rh 4d": {"electrons_per_atom": 9.2, "centre_eV": -1.48, "lower_mark_eV": -1.8, "upper_mark_eV": -1.1}, "Ir 5d": {"electrons_per_atom": 9.0, "centre_eV": -1.59, "lower_mark_eV": -1.9, "upper_mark_eV": -1.1}}, "states_at_the_fermi_level_per_eV_per_atom": 0.61, "mean_states_per_eV_per_atom_in_ranges_from_the_fermi_level": {"−1.5 to 0 eV": 1.18, "−0.3 to 0 eV": 0.55, "0 to 0.3 eV": 0.61, "0 to 1.5 eV": 0.75}, "shares_at_the_fermi_level_percent": {"Sr 4d": 66, "Rh 4d": 5, "Ir 5d": 4, "the rest": 25}, "states_at_the_fermi_level_per_eV_per_atom_of_its_element": {"Sr 4d": 0.53, "Rh 4d": 0.22, "Ir 5d": 0.2}}, "ground_state": {"method": "r²SCAN+rVV10", "program": "our DFT code", "energy_above_hull_meV_per_atom": 59, "magnetic_order": "none"}, "notes_on_the_results": {"notes": ["Within 1.5 eV of the Fermi level the density of states, per eV and atom and averaged over about 0.1 eV, is highest (4.29) at the lower end of that range. Within 1.5 eV of the Fermi level it is lowest (0.47) at +0.35 eV.", "The remaining notes are on the crystal's structure and ground state.", "Another structure of this formula, one from OQMD in space group Amm2, lies 28 meV per atom below the crystal."]}, "run_times": {"this_property": ["Our DFT code, r²SCAN+rVV10 single point with density of states, 2 runs (8 atoms, 180 k-points, 1,210-point k-mesh for the density of states): 80 to 97 s each on 16 vCPUs (Intel Xeon).", "Of these, the runs added for the analysis of the shells (methods run: r²SCAN+rVV10) used 26 vCPU-minutes.", "Of these, the runs added for the analysis of the Fermi level (methods run: r²SCAN+rVV10) used 21 vCPU-minutes.", "A calculation may also rest on runs that weren't added for it."]}}